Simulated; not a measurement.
{"formula": "Zr5Cu4Al", "space_group": "P4/mmm", "property": "plasma frequency and Fermi velocity", "method": {"name": "r²SCAN", "program": "The DFT code and BoltzTraP2 26.3.1", "known_error": "In our tests on 28 metals, its plasma frequencies missed the measured ones by 13% in the median and were mostly too high, most of all in the magnets Fe and FeSn, at 1.7 and 2.6 times the measured."}, "notes": ["BoltzTraP2 interpolated the bands from 759 irreducible k-points. The sums over the Fermi surface are at 300 K, without spin–orbit coupling. The plasma frequency is Drude's, unscreened. All electrons are taken to have one mean free path λ, which isn't calculated. Correlations that make electrons heavier are left out.", "These are the figures of the magnetic order that is given, and can change much with that order.", "The remaining notes are on the crystal's structure and ground state.", "r²SCAN can give a metal moments that are too large, or that the real one lacks, and can choose the wrong order."], "caution": "The crystal's structure or ground state is in some doubt; see the notes after the results.", "structure": {"cell": {"a": 3.206, "c": 17.232}, "sites": [["Zr", "1a", 0, 0, 0], ["Zr", "2g", 0, 0, 0.1937], ["Zr", "2g", 0, 0, 0.3891], ["Cu", "2h", 0.5, 0.5, 0.0985], ["Cu", "2h", 0.5, 0.5, 0.2875], ["Al", "1d", 0.5, 0.5, 0.5]], "relaxed_in": "r²SCAN", "starting_structure": "a calculated one from the Alexandria database"}, "values": {"plasma_frequency_eV": 3.09, "rms_fermi_velocity_1e5_m_per_s": 3.37, "resistivity_times_mean_free_path_1e-16_ohm_m2": 19.5, "lowest_plasma_frequency_eV": 3.01, "highest_plasma_frequency_eV": 3.14, "resistivity_times_mean_free_path_along_best_axis_1e-16_ohm_m2": 18.2, "resistivity_times_mean_free_path_along_worst_axis_1e-16_ohm_m2": 22.8, "spin_polarisation_of_current_percent": -21}, "ground_state": {"method": "r²SCAN", "program": "dft", "energy_above_hull_meV_per_atom": 63, "magnetic_order": "ferromagnetic", "kind_of_order_is_decided_in_this_method": false}, "notes_on_the_results": {"notes": ["The plasma frequency is 3.14 eV in the ab plane and 3.01 along c, with a root mean square of 3.09.", "The resistivity times λ is 18.2 × 10⁻¹⁶ Ω m² in the ab plane and 22.8 along c, with a harmonic mean of 19.5.", "The mean plasma frequency is 1.95 eV for the majority spin and 2.40 eV for the minority spin, which add in squares. In these sums the two spins have 0.30 and 0.27 states per eV and atom, with root-mean-square velocities of 2.94 and 3.79 × 10⁵ m/s. With one relaxation time, the current's spin polarisation is 21%, in favour of the minority spin.", "The remaining notes are on the crystal's structure and ground state.", "The magnetic order is undecided, since the lowest states are too close to rank with confidence."]}, "run_times": {"this_property": ["r²SCAN single point with band energies, 8 runs (10 atoms, 484 k-points, spin-polarised): from 15 s (bands at 57 k-points) to 38 s (bands at 320 k-points) on 16 vCPUs, summing to 3.5 min.", "BoltzTraP2, band interpolation and Boltzmann transport, 4 runs (10 atoms): from 6 s (18 bands, 57 irreducible k-points) to 11 s (19 bands, 759 irreducible k-points) on 4 vCPUs (AMD EPYC), summing to 33 s.", "Together these used 58 vCPU-minutes."]}}